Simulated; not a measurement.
{"formula": "La2Pd3Al5", "space_group": "Ibam", "property": "relaxed structure and formation energy", "method": {"name": "r²SCAN", "program": "dft", "known_error": "On alloys and other crystals with few anions or none in our tests, it missed measured formation enthalpies by 0.05 eV per atom and volumes by 1.5% on average. Its competing phases and elements may have used any of our builds. Put on one zero, their energies agreed within 0.13 meV per atom in nine of ten, but about one magnetic run in fifty ended in another state."}, "notes": ["The hull is built from a list of measured and predicted phases of these elements, in the same method. Most of those were relaxed by a learned potential and then loosely by DFT, which in a few left the potential's cell as it was.", "In our tests the cohesive energies of 22 transition metals missed by 0.4 eV per atom on average, and a compound carries its elements' errors in proportion.", "The states at the Fermi level are averaged over about 0.1 eV.", "A label such as Pd1 counts that element's sites, in the structure's order.", "The formation energy is relative to double hcp La, fcc Pd (ferromagnetic in r²SCAN, unlike the real metal; the moments lower that metal by about 10 meV per Pd atom) and fcc Al."], "values": {"formation_energy_eV_per_atom": -0.82, "energy_above_hull_meV_per_atom": 21, "cohesive_energy_eV_per_atom": 4.63, "band_gap_eV": 0.0, "states_at_fermi_level_per_eV_per_atom": 0.5, "unenhanced_sommerfeld_coefficient_mJ_per_K2_per_mol_of_atoms": 1.18, "density_g_per_cm3": 6.12, "volume_Å3_per_atom": 19.85, "magnetic_order": "none", "dimensions_of_bonding": 3, "is_polar": false, "nearest_neighbours_Å": {"Pd–Al": 2.54, "La–Pd": 3.19}, "neighbours": {"La": "4 Pd (2 at 3.19, 1 at 3.39 and 1 at 3.48 Å) and 10 Al at 3.23 to 3.46 Å", "Pd1": "6 Al (4 at 2.54 and 2 at 2.77 Å) and 2 Pd at 2.93 Å", "Pd2": "5 Al (2 at 2.55, 1 at 2.59 and 2 at 2.60 Å) and 4 La (2 at 3.19, 1 at 3.39 and 1 at 3.48 Å)", "Al1": "4 Pd at 2.55 Å, 2 Al at 2.93 Å and 4 La at 3.30 Å", "Al2": "3 Pd (2 at 2.60 and 1 at 2.77 Å), 4 Al (2 at 2.70 and 2 at 2.93 Å) and 4 La (2 at 3.35 and 2 at 3.42 Å)", "Al3": "3 Pd (2 at 2.54 and 1 at 2.59 Å), 2 Al at 2.70 Å and 4 La (2 at 3.23, 1 at 3.26 and 1 at 3.46 Å)"}, "lowest_mixture_of_other_formulas": [{"formula": "LaPd2Al3", "space_group": "P6/mmm", "share_of_atoms": 0.7, "formation_energy_eV_per_atom": -0.877, "structure_is_from": "the Materials Project"}, {"formula": "La3Pd2Al7", "space_group": "R-3m", "share_of_atoms": 0.2, "formation_energy_eV_per_atom": -0.714, "structure_is_from": "Alexandria"}, {"formula": "LaPdAl", "space_group": "Pnma", "share_of_atoms": 0.1, "formation_energy_eV_per_atom": -0.838, "structure_is_by_analogy": true}], "energy_above_that_mixture_meV_per_atom": 21}, "structure": {"cell": {"a": 10.611, "b": 12.785, "c": 5.853}, "sites": [["La", "8j", 0.224, 0.3617, 0], ["Pd", "4a", 0, 0, 0.25], ["Pd", "8j", 0.1038, 0.6385, 0], ["Al", "4b", 0.5, 0, 0.25], ["Al", "8g", 0, 0.2168, 0.25], ["Al", "8j", 0.1571, 0.0965, 0]], "relaxed_in": "r²SCAN", "before_relaxation": {"source": "a calculated one from the Alexandria database", "space_group": "Ibam", "cell": {"a": 10.629, "b": 12.823, "c": 5.875}, "sites": [["La", "8j", 0.2235, 0.3611, 0], ["Pd", "4a", 0, 0, 0.25], ["Pd", "8j", 0.1033, 0.6396, 0], ["Al", "4b", 0.5, 0, 0.25], ["Al", "8g", 0, 0.215, 0.25], ["Al", "8j", 0.1594, 0.0956, 0]]}}, "notes_on_the_results": {"notes": ["DFT reaches this structure both by itself and after a learned potential has taken the relaxation's first steps. No distortion of lower symmetry was looked for, except any that an order of spins or orbitals brings, so the crystal may be unstable against one.", "Another structure of this formula, one from Alexandria in space group Ibam too, with much the same sites, lies 7 meV per atom above the crystal.", "No lower state came from starting with parallel or opposed spins."]}, "run_times": {"relaxation_and_ground_state": ["The learned potential PET-MAD, first guess at the structure, which DFT may not use (20 atoms): 11 s on 4 vCPUs (AMD EPYC).", "r²SCAN single point, 3 runs (20 atoms): from 21 s (96 k-points, light settings) to 26 s (24 k-points, spin-polarised) on 4 vCPUs (AMD EPYC), summing to 72 s.", "r²SCAN single point, 9 runs: from 10 s (20 atoms, 96 k-points, spin-polarised, light settings) to 32 s (40 atoms, 48 k-points, spin-polarised, light settings) on 16 vCPUs (AMD EPYC), summing to 2.6 min.", "r²SCAN relaxation, 2 runs (20 atoms): 10 s (45 k-points, 4 steps) and 26 s (96 k-points, 8 steps) on 16 vCPUs (AMD EPYC).", "r²SCAN single point with band energies (20 atoms, 135 k-points, bands at 116 k-points): 21 s on 16 vCPUs (AMD EPYC).", "Together these used 62 vCPU-minutes."]}}